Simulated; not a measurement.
{"formula": "Mn23C6", "space_group": "Fm-3m", "property": "surface energy and work function", "of": {"face": "(1 1 0)", "terminations": ["Mn9C2, with 5 Mn at 1.25 Å and 2 C at 1.58 Å beneath it as cut", "5 Mn, with C at 0.33 Å beneath it as cut"]}, "method": {"name": "r²SCAN on a slab", "program": "dft"}, "notes": ["Those differ slightly, which adds to the error of any difference between the runs, and can by itself fail a check.", "The cut breaks 57.4 Mn–Mn (2.39 to 2.96 Å) and 15.0 Mn–C (2.03 to 2.26 Å) bonds per nm², for the two new faces together.", "The slab's two sides differ, so its energy and stress are their means, and any pair of numbers is in the order of the terminations.", "The slab is bare and stoichiometric. A learned potential (PET-OMat) chose its cut and starting positions, from which r²SCAN relaxed it, with its middle held.", "The remaining notes are on the crystal's structure and ground state.", "A non-collinear magnetic order, of which none was calculated, may be lower.", "r²SCAN can give a metal moments that are too large, or that the real one lacks, and can choose the wrong order.", "r²SCAN's large moments on Mn made several metals' volumes over 5% too large in our tests."], "caution": "Some of these results are doubtful; see the notes after them.", "values": {"mean_surface_energy_J_per_m2": null, "work_function_eV": null}, "structure": {"cell": {"a": 10.651}, "sites": [["Mn", "4a", 0, 0, 0], ["Mn", "8c", 0.25, 0.25, 0.25], ["Mn", "32f", 0.384, 0.384, 0.384], ["Mn", "48h", 0, 0.1687, 0.1687], ["C", "24e", 0.2832, 0, 0]], "relaxed_in": "r²SCAN", "starting_structure": "a measured one from the Crystallography Open Database", "slab": {"atoms": 87, "thickness_A": 11.3, "surface_cell": {"a": 7.54, "b": 10.63, "gamma": 90.0}}}, "ground_state": {"method": "r²SCAN", "program": "dft", "energy_above_hull_meV_per_atom": 94, "magnetic_order": "ferrimagnetic", "kind_of_order_is_decided_in_this_method": false}, "notes_on_the_results": {"notes": ["The slab, or the cell that it's set against, may not have kept the crystal's state of spins and orbitals. So its figures are unreliable, and none is given as a value.", "The remaining notes are on the crystal's structure and ground state.", "The magnetic order is undecided, since the lowest states are too close to rank with confidence.", "In its magnetic order, a distortion strains the crystal by up to 0.4% and shifts atoms by up to 0.10 Å, which is averaged out in the structure that is given."], "on_the_method": {"known_error": "None applies, since it gives no value."}}, "run_times": {"this_property": ["The learned potential PET-OMat, first guess at the structure, which DFT may not use (29 atoms): 14 s on 4 vCPUs (Intel Xeon).", "The learned potential PET-OMat, screening and relaxations of candidate slabs, 3 runs (at most 96 atoms): from 71 s (3 faces) to 99 s (1 face) on 16 vCPUs (AMD EPYC), summing to 4.0 min.", "r²SCAN relaxation in a fixed cell (58 atoms, 25 k-points, spin-polarised, cell with vacuum, 9 steps): 5.8 min on 16 vCPUs (AMD EPYC).", "r²SCAN single point, 2 runs (58 atoms, 64 k-points, spin-polarised, cell with vacuum): 33 to 35 min each on 16 vCPUs (AMD EPYC).", "r²SCAN single point (29 atoms, 704 k-points, spin-polarised): 4.9 min on 32 vCPUs (AMD EPYC).", "r²SCAN single point (29 atoms, 832 k-points, spin-polarised): 5.2 min on 16 vCPUs (AMD EPYC).", "r²SCAN relaxation in a fixed cell (58 atoms, 25 k-points, spin-polarised, cell with vacuum, 10 steps): 70 min on 16 vCPUs (Intel Xeon 6975P-C).", "r²SCAN relaxation in a fixed cell, 2 runs (87 atoms, 20 k-points, spin-polarised, cell with vacuum): 35 min (13 steps) and 38 min (17 steps) on 16 vCPUs (Intel Xeon).", "r²SCAN single point (87 atoms, 48 k-points, spin-polarised, cell with vacuum): 18 s on one H100 GPU.", "r²SCAN single point, 2 runs (spin-polarised): 5.3 min (29 atoms, 864 k-points) and 13 min (87 atoms, 48 k-points, cell with vacuum) on 16 vCPUs.", "Together these used 68 vCPU-hours and 18 s of an H100.", "These runs were for 4 cuts of its faces together."]}}